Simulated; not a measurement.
{"formula": "SrP2O6", "space_group": "P-1", "property": "orbital make-up of the electronic states", "method": {"name": "r²SCAN, with Löwdin's projections of the states", "program": "our DFT code", "known_error": "In our tests on 61 crystals, our DFT code and VASP agreed within 0.05 eV on a centre and 1 point on a share nine times in ten, but another choice of orbitals often changes a share by 10 to 60% of itself, and typically moves a centre by 0.1 eV, or by 0.3 for an early metal's d and 0.7 for a metal's p."}, "notes": ["Our DFT code projects the states on free atoms' orbitals, made orthogonal by Löwdin's method, and our own script averages over energy, so counts and shares are approximate.", "A shell's centre is the mean energy of the middle 80% of its filled states, over all its element's atoms, and its marks are the means around their 10% and 90% points. Its count includes its share of the bonds, so a formally empty shell has one too.", "What a shell has below the lowest energy that is counted, as in the 2s bands of N, O and F, is left out, so its count can be short.", "Energies are from the valence-band top, and states are counted down to −12 eV. A shell may have gaps between its marks, so its centre is a mean and needn't be a level. Weight in a distant band can pull a mark far out, and the centre too.", "The shares of the highest filled and the lowest empty state are means over any states that are degenerate with them. Those within 0.3 eV can differ, since a flatter band nearby can outweigh that state.", "The empty d shell of Sr is projected on for the shares, and not for the counts.", "The d shell of Sr is wide enough to take in part of the neighbours' states, so its weight in the filled states can be too high.", "The remaining notes are on the crystal's structure and ground state.", "The gap in r²SCAN is typically 20 to 30% too narrow, by our tests."], "caution": "Some of these results are doubtful; see the notes after them.", "values": {"filled_shells": {"P 3p": {"electrons_per_atom": 1.1, "centre_eV": -5.46, "lower_mark_eV": -9.7, "upper_mark_eV": -1.8}, "O 2p": {"electrons_per_atom": 5.0, "centre_eV": -2.62, "lower_mark_eV": -6.7, "upper_mark_eV": -0.4}}, "shares_within_0.3_eV_of_the_valence_band_top_percent": {"O 2p": 96, "P 3p": 1, "Sr 4d": 1, "the rest": 2}, "shares_within_0.3_eV_of_the_conduction_band_bottom_percent": {"O 2p": 4, "Sr 4d": 2, "P 3p": 1, "the rest": 94}, "shares_of_the_highest_filled_state_percent": {"O 2p": 96, "P 3p": 1, "Sr 4d": 1, "the rest": 2}, "shares_of_the_lowest_empty_state_percent": {"O 2p": 2, "Sr 4d": 1, "P 3p": 1, "the rest": 96}}, "structure": {"cell": {"a": 5.726, "b": 7.207, "c": 7.432, "alpha": 110.71, "beta": 111.33, "gamma": 94.04}, "sites": [["Sr", "2i", 0.2009, 0.3289, 0.1754], ["P", "2i", 0.1952, 0.3221, 0.6815], ["P", "2i", 0.2472, 0.9408, 0.7233], ["O", "2i", 0.0592, 0.9668, 0.8216], ["O", "2i", 0.0934, 0.8047, 0.4722], ["O", "2i", 0.1749, 0.4571, 0.8793], ["O", "2i", 0.3155, 0.4146, 0.5763], ["O", "2i", 0.3504, 0.1548, 0.7253], ["O", "2i", 0.4707, 0.8558, 0.7978]], "relaxed_in": "r²SCAN", "starting_structure": "a calculated one from the Alexandria database"}, "ground_state": {"method": "r²SCAN", "program": "our DFT code", "energy_above_hull_meV_per_atom": 34, "magnetic_order": "none"}, "notes_on_the_results": {"notes": ["The rest of the states lies in shells that aren't named, such as most elements' outer s, or in no orbital, as between the atoms. At the conduction-band bottom it is so large that the named shells are a poor description. Most metals' empty p shells aren't projected on, so their neighbours' counts and shares take in part of that weight.", "The remaining notes are on the crystal's structure and ground state.", "The crystal's relaxation moved far from the starting structure.", "The crystal lies 34 meV per atom above another structure of this formula, a measured one (COD 8104077) in space group P2_1/c."]}, "run_times": {"this_property": ["Our DFT code, r²SCAN single point with density of states, 2 runs (18 atoms, 80 k-points, 891-point k-mesh for the density of states): 46 to 56 s each on 16 vCPUs (AMD EPYC).", "Of these, the runs added for the analysis of the shells (methods run: r²SCAN) used 12 vCPU-minutes.", "Of these, the runs added for the analysis of the band edges (methods run: r²SCAN) used 15 vCPU-minutes.", "A calculation may also rest on runs that weren't added for it."]}}